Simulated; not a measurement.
{"material": "amorphous SiO₂/largely crystalline HfO₂ with an oxide layer of 75% Ta and 25% P", "family": "dipole layers between amorphous silica and largely crystalline hafnia", "design": {"dopant": "Ta", "codopant": "P", "share": 25}, "added_cations_1e14_per_cm2": {"P": 1.81, "Ta": 5.44}, "method": "Learned potentials made this structure. NEP89 quenched the two films, and PET-MAD relaxed them, and then, with every mass set to 25 u, melted the middle of the stack at 5000 K, held it at 3200 K for 4.5 ps, cooled it to 1400 K in 9 ps and then to 100 K, and relaxed it. r²SCAN at 500 eV (PAW, Γ point, dipole correction) then relaxed it for up to 12 steps, towards 0.12 eV/Å. Atoms tagged 0 stayed where the potentials put them, and those tagged 2 moved as one body. The undoped stacks' and crystalline oxides' values were calculated beforehand in the DFT code, with the same PAW files. A threshold shift is the vacuum step of a blank, which is the same stack with a layer of HfO₂, less this stack's. In trials with P alone, no chain of bonds joined the silica to the hafnia in 3 of 16 cells. The shift of such a cell is that of two separate faces with the oxide between them, and not of a bonded gate stack.", "check_against_measurements": "This method missed its check: for six elements, differences between mean shifts were 0.32 V off, where 0.25 was allowed and predicting no change gives 0.44. That supports a large change's direction, and not its size. The other quantities are unchecked.", "limits": "There is no silicon channel, gate metal or fixed charge, and the layer was put at the interface by hand. The potentials have no explicit long-range electrostatics. PET-MAD's energies favour large dipoles more than r²SCAN's do, so it probably exaggerates differences between layers. The slab's free faces can set its gap. The melt's height is fixed by an assumed volume for each oxide, which the added thickness mostly repeats.", "note": "This is one small glass. Its step scatters from glass to glass by 0.6 to 1.2 V, depending on the layer, so only the mean of many is a prediction. A state's shares are as the DFT code divides it among the atoms, and another division would give other shares.", "zero_of_the_shifts": "The blank only adds HfO₂ to HfO₂, which should shift nothing, yet its vacuum step lies 0.26 ± 0.05 V from that of the stack with no layer, for an unknown cause. So the zero of these shifts is unsure by about that much, and those from the blank were mostly more negative than the measured ones. This layer's mean shift is negative from the blank and positive from the stack with no layer, so the calculation doesn't show which way it moves a threshold.", "threshold_shift_of_all_cells_V": {"mean": -0.209, "standard_error": 0.077, "cells": 125, "mean_from_the_stack_with_no_layer": 0.042}, "r2SCAN": {"vacuum_step_hafnia_less_silica_eV": -0.575, "slab_gap_eV": 3.125, "highest_filled_state_shares": {"Si": 0.0, "O": 0.95, "Hf": 0.05, "P": 0.0, "Ta": 0.0}, "lowest_empty_state_shares": {"Si": 0.01, "O": 0.33, "Hf": 0.01, "P": 0.0, "Ta": 0.65}, "threshold_shift_V": -0.666, "largest_force_left_eV_per_angstrom": 0.534, "dopants": {"P": {"effective_coordination_number": 3.95, "oxygen_bond_angstrom": 1.539, "share_of_its_oxygens_on_Si": 0.0, "share_of_its_oxygens_on_Hf": 0.62}, "Ta": {"effective_coordination_number": 4.97, "oxygen_bond_angstrom": 1.928, "share_of_its_oxygens_on_Si": 0.2, "share_of_its_oxygens_on_Hf": 0.44}}, "Si_O_Si_bridges": 44, "oxygens_on_one_Si": 8, "O_O_bonds": 0}, "structure_from_the_learned_potentials": {"cell_angstrom": [10.5, 10.5, 30.0], "elements": "Si Si O O O O Si Si O Si Si Si O O Si O O O O O Si Si Si O Si Si O O Si Si O Si O O O O O Si Si O O O O O O O O O O O Si O Si O O O Si O O O Si O O O O O O O O Si Si O O O O O Hf Hf Hf O O O Hf O O O O O Hf O Hf O Hf O O O O Hf O O Hf O Hf Hf Hf O O Hf Hf O Hf O O O O O Hf O O O O O Hf Hf Hf O Hf O Hf O O O O O O Hf O O O O O Hf O Hf O P Ta O Ta O O Ta O Ta Ta O O O O Ta O P O O O O O O O O O O", "tags": "1110111010001000001010101001111100010000111001100100101001011110011001011121111112121222212121211222122211121122221211122121211222111122222211211111111111111111111111111111", "positions_angstrom": [[1.82, 10.26, 12.499], [8.01, 1.166, 9.208], [1.88, 5.701, 9.582], [2.651, 1.291, 7.262], [2.614, 0.636, 13.579], [8.145, 9.924, 11.95], [4.831, 7.851, 12.105], [8.625, 1.405, 6.153], [8.932, 7.688, 12.738], [2.862, 2.906, 7.193], [1.826, 6.92, 8.546], [10.411, 3.842, 6.103], [4.553, 8.955, 13.277], [6.499, 3.457, 7.426], [7.624, 4.631, 7.47], [4.256, 3.054, 6.271], [7.015, 5.874, 6.646], [8.949, 10.359, 5.73], [6.423, 7.822, 12.042], [7.37, 8.236, 5.604], [9.295, 0.56, 11.801], [3.783, 0.12, 7.3], [2.345, 4.227, 10.005], [3.461, 9.398, 6.269], [7.871, 8.359, 11.674], [7.291, 8.768, 8.811], [8.755, 1.414, 7.796], [7.293, 3.274, 14.048], [8.508, 3.325, 12.942], [7.212, 4.018, 10.212], [8.842, 1.754, 12.77], [4.762, 4.83, 11.78], [2.096, 7.242, 5.4], [6.136, 8.044, 7.921], [7.091, 1.838, 5.667], [1.43, 5.679, 12.895], [9.135, 4.276, 7.016], [0.604, 6.722, 5.887], [6.324, 7.329, 6.457], [3.176, 3.6, 8.651], [9.912, 4.075, 13.234], [2.488, 10.307, 11.026], [7.141, 2.432, 9.772], [7.843, 4.937, 9.034], [9.776, 2.42, 5.521], [7.911, 8.026, 10.108], [1.758, 8.303, 9.419], [1.421, 3.504, 6.686], [3.222, 7.095, 7.722], [8.051, 4.042, 11.579], [3.409, 7.758, 6.244], [8.639, 8.682, 7.852], [5.755, 2.661, 13.862], [4.869, 7.239, 5.735], [4.427, 6.308, 12.398], [10.0, 7.893, 5.622], [8.78, 8.806, 6.203], [4.12, 8.282, 10.724], [7.026, 10.352, 9.059], [5.836, 4.79, 10.579], [0.938, 4.126, 12.633], [5.134, 3.82, 12.943], [1.082, 3.716, 11.017], [5.224, 0.85, 7.075], [3.758, 9.966, 8.761], [0.074, 7.454, 14.968], [3.441, 4.233, 11.148], [0.204, 5.249, 5.266], [0.657, 6.54, 7.504], [3.013, 9.209, 9.964], [5.748, 2.313, 6.554], [9.252, 0.951, 10.239], [2.927, 4.829, 16.265], [6.086, 8.545, 18.511], [7.916, 2.365, 24.728], [6.476, 2.017, 21.069], [8.3, 8.756, 18.734], [4.162, 4.688, 20.313], [3.824, 6.404, 17.01], [9.392, 9.871, 15.08], [1.76, 0.458, 16.098], [2.666, 5.87, 24.722], [5.534, 7.747, 20.542], [10.358, 2.368, 24.671], [1.214, 9.365, 20.932], [7.918, 5.864, 24.723], [2.66, 9.369, 24.726], [10.312, 7.621, 22.714], [9.063, 7.617, 24.301], [9.364, 2.548, 16.052], [6.476, 9.365, 23.201], [8.266, 0.113, 17.673], [9.064, 0.614, 24.303], [8.836, 10.242, 20.046], [7.589, 4.112, 22.912], [4.065, 2.68, 20.411], [0.819, 0.711, 18.508], [3.81, 0.616, 24.301], [5.062, 0.615, 22.716], [7.591, 0.613, 22.915], [0.284, 3.974, 20.547], [5.063, 7.614, 22.714], [3.81, 7.618, 24.298], [3.812, 4.117, 24.303], [7.712, 1.487, 19.646], [2.13, 4.341, 19.633], [9.325, 2.251, 20.513], [1.227, 5.87, 23.195], [2.273, 8.026, 19.586], [1.995, 6.537, 18.135], [6.476, 5.864, 23.2], [7.59, 7.616, 22.913], [5.062, 4.116, 22.718], [10.314, 0.616, 22.715], [7.726, 2.839, 18.222], [10.359, 5.869, 24.668], [9.579, 6.888, 20.735], [5.787, 0.663, 18.918], [3.91, 9.494, 19.94], [2.34, 7.621, 22.907], [2.341, 0.62, 22.91], [0.884, 5.969, 21.123], [6.475, 2.362, 23.201], [2.672, 2.095, 14.953], [1.224, 9.37, 23.196], [1.25, 2.216, 21.127], [0.148, 0.622, 20.564], [10.354, 9.37, 24.671], [1.227, 2.369, 23.198], [2.665, 2.369, 24.727], [7.848, 6.347, 14.906], [6.19, 9.511, 21.187], [5.87, 5.819, 21.059], [1.796, 3.235, 13.665], [5.101, 9.365, 24.669], [9.063, 4.114, 24.299], [5.107, 2.365, 24.675], [5.109, 5.869, 24.674], [7.912, 9.366, 24.734], [2.341, 4.118, 22.912], [10.478, 3.418, 18.534], [4.758, 0.904, 20.69], [10.313, 4.115, 22.713], [1.554, 4.613, 17.679], [4.583, 5.28, 18.508], [7.267, 6.511, 16.345], [5.626, 10.13, 14.356], [7.047, 8.951, 14.39], [1.658, 7.169, 14.023], [7.642, 5.337, 17.222], [3.28, 0.73, 18.095], [8.794, 8.056, 14.596], [10.362, 5.105, 16.66], [4.727, 9.797, 17.995], [9.074, 3.918, 17.394], [0.254, 0.129, 12.306], [3.049, 7.232, 15.147], [7.709, 7.553, 20.169], [3.573, 6.88, 20.431], [8.608, 0.808, 16.013], [2.009, 2.572, 17.039], [1.908, 1.072, 17.5], [4.841, 10.008, 16.059], [1.784, 8.664, 12.936], [9.201, 5.146, 19.99], [4.624, 2.437, 15.025], [10.113, 7.933, 19.149], [3.43, 8.386, 17.81], [5.75, 1.15, 13.174], [6.952, 0.909, 15.351], [5.784, 6.758, 16.293], [8.11, 7.806, 16.736]]}, "structure_after_r2SCAN": {"cell_angstrom": [10.5, 10.5, 30.0], "elements": "Si Si O O O O Si Si O Si Si Si O O Si O O O O O Si Si Si O Si Si O O Si Si O Si O O O O O Si Si O O O O O O O O O O O Si O Si O O O Si O O O Si O O O O O O O O Si Si O O O O O Hf Hf Hf O O O Hf O O O O O Hf O Hf O Hf O O O O Hf O O Hf O Hf Hf Hf O O Hf Hf O Hf O O O O O Hf O O O O O Hf Hf Hf O Hf O Hf O O O O O O Hf O O O O O Hf O Hf O P Ta O Ta O O Ta O Ta Ta O O O O Ta O P O O O O O O O O O O", "tags": "1110111010001000001010101001111100010000111001100100101001011110011001011121111112121222212121211222122211121122221211122121211222111122222211211111111111111111111111111111", "positions_angstrom": [[1.849, 10.132, 12.515], [8.053, 1.124, 9.22], [1.904, 5.693, 9.58], [2.651, 1.291, 7.262], [2.664, 0.541, 13.538], [8.141, 9.826, 11.932], [4.871, 7.732, 12.024], [8.625, 1.405, 6.153], [8.987, 7.592, 12.687], [2.862, 2.906, 7.193], [1.826, 6.92, 8.546], [10.411, 3.842, 6.103], [4.616, 8.86, 13.167], [6.499, 3.457, 7.426], [7.624, 4.631, 7.47], [4.256, 3.054, 6.271], [7.015, 5.874, 6.646], [8.949, 10.359, 5.73], [6.46, 7.638, 11.959], [7.37, 8.236, 5.604], [9.327, 0.424, 11.77], [3.783, 0.12, 7.3], [2.34, 4.201, 9.993], [3.461, 9.398, 6.269], [7.902, 8.252, 11.657], [7.291, 8.768, 8.811], [8.755, 1.414, 7.796], [7.305, 3.12, 13.986], [8.547, 3.213, 12.914], [7.262, 3.986, 10.224], [8.877, 1.663, 12.659], [4.755, 4.713, 11.8], [2.096, 7.242, 5.4], [6.136, 8.044, 7.921], [7.091, 1.838, 5.667], [1.405, 5.536, 12.745], [9.135, 4.276, 7.016], [0.604, 6.722, 5.887], [6.324, 7.329, 6.457], [3.176, 3.6, 8.651], [9.963, 3.919, 13.228], [2.519, 10.215, 11.043], [7.217, 2.406, 9.778], [7.843, 4.937, 9.034], [9.776, 2.42, 5.521], [7.935, 7.992, 10.071], [1.75, 8.299, 9.406], [1.421, 3.504, 6.686], [3.222, 7.095, 7.722], [8.114, 4.013, 11.58], [3.409, 7.758, 6.244], [8.639, 8.682, 7.852], [5.798, 2.471, 13.759], [4.869, 7.239, 5.735], [4.42, 6.21, 12.37], [10.0, 7.893, 5.622], [8.78, 8.806, 6.203], [4.147, 8.177, 10.646], [7.026, 10.352, 9.059], [5.852, 4.668, 10.621], [0.957, 3.957, 12.565], [5.079, 3.704, 12.996], [1.073, 3.612, 10.926], [5.224, 0.85, 7.075], [3.758, 9.966, 8.761], [0.088, 7.177, 14.905], [3.433, 4.15, 11.141], [0.204, 5.249, 5.266], [0.657, 6.54, 7.504], [3.04, 9.161, 9.952], [5.748, 2.313, 6.554], [9.308, 0.806, 10.198], [2.885, 4.044, 15.982], [6.127, 7.79, 18.364], [7.908, 1.53, 24.557], [6.499, 1.208, 20.905], [8.254, 8.043, 18.583], [4.219, 3.878, 20.104], [3.862, 5.663, 16.728], [9.31, 9.584, 15.243], [1.651, 0.089, 15.866], [2.658, 5.035, 24.55], [5.568, 6.95, 20.36], [10.35, 1.533, 24.5], [1.245, 8.563, 20.717], [7.91, 5.029, 24.552], [2.652, 8.534, 24.554], [10.304, 6.786, 22.543], [9.055, 6.782, 24.13], [9.531, 2.203, 16.008], [6.468, 8.53, 23.029], [8.153, -0.616, 17.656], [9.056, -0.221, 24.132], [8.844, 9.462, 19.97], [7.581, 3.277, 22.74], [4.097, 1.872, 20.195], [0.782, 0.032, 18.312], [3.802, -0.218, 24.13], [5.054, -0.22, 22.545], [7.583, -0.222, 22.744], [0.33, 3.11, 20.379], [5.055, 6.78, 22.543], [3.802, 6.783, 24.127], [3.804, 3.282, 24.131], [7.754, 0.688, 19.476], [2.207, 3.621, 19.605], [9.357, 1.488, 20.303], [1.219, 5.035, 23.024], [2.406, 7.311, 19.364], [2.094, 5.824, 17.954], [6.468, 5.029, 23.028], [7.582, 6.782, 22.742], [5.054, 3.281, 22.547], [10.306, -0.218, 22.544], [7.942, 1.91, 17.856], [10.351, 5.034, 24.497], [9.56, 6.091, 20.486], [5.781, -0.065, 18.76], [3.964, 8.709, 19.773], [2.332, 6.786, 22.735], [2.333, -0.215, 22.738], [0.743, 5.082, 20.959], [6.467, 1.528, 23.03], [2.708, 1.996, 14.949], [1.216, 8.535, 23.024], [1.275, 1.397, 20.95], [0.171, -0.204, 20.384], [10.346, 8.535, 24.499], [1.219, 1.534, 23.026], [2.657, 1.534, 24.555], [7.87, 6.014, 14.607], [6.229, 8.701, 21.008], [5.893, 4.99, 20.848], [1.858, 3.06, 13.54], [5.093, 8.53, 24.497], [9.055, 3.279, 24.127], [5.099, 1.53, 24.503], [5.101, 5.034, 24.503], [7.904, 8.531, 24.562], [2.333, 3.284, 22.74], [10.682, 2.646, 18.399], [4.78, 0.103, 20.536], [10.305, 3.28, 22.541], [1.697, 3.88, 17.646], [4.508, 4.448, 18.236], [7.303, 5.956, 16.036], [5.709, 10.006, 14.259], [7.074, 8.757, 14.262], [1.655, 6.957, 13.921], [7.695, 4.74, 16.857], [3.182, -0.243, 17.906], [8.806, 7.854, 14.581], [10.474, 4.569, 16.768], [4.79, 9.081, 17.786], [9.185, 3.508, 17.537], [0.264, -0.049, 12.311], [3.023, 6.661, 15.043], [7.709, 6.725, 19.999], [3.612, 6.098, 20.232], [8.567, 0.6, 16.23], [2.326, 1.908, 17.149], [1.912, 0.396, 17.329], [4.978, 9.559, 15.96], [1.868, 8.538, 12.961], [9.185, 4.334, 19.505], [4.712, 2.051, 14.929], [10.07, 7.167, 18.969], [3.603, 7.58, 17.597], [5.888, 1.001, 13.018], [7.028, 0.679, 15.306], [5.798, 6.102, 16.044], [8.084, 7.251, 16.568]]}, "run_times": ["melt and quench of 2 cells with the learned potential PET-MAD, 64 runs (172 atoms): 3,131 to 8,071 s each on 4 vCPUs (AMD EPYC).", "r²SCAN relaxation, 128 runs (172 atoms): 114 to 1,486 s each on 16 vCPUs (AMD EPYC, Intel Xeon).", "HSE06 single point, 4 runs (172 atoms): 612 to 1,026 s each on 16 vCPUs (AMD EPYC, Intel Xeon)."]}